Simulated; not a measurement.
{"formula": "BaMg5Bi4", "space_group": "P-3m1", "property": "point defect", "of": {"defect": "Ba on Mg's site", "site": ["Mg", "1b", 0, 0, 0.5]}, "method": {"name": "r²SCAN+rVV10 supercell at one k-point, searched from several starting structures in PBEsol, corrected for its size, and set against HSE06's band edges", "program": "VASP 6.6.1, with our DFT code for the band edges and the permittivity, and pydefect 0.10.1 for the correction"}, "notes": ["Charges from +2 to −2 were calculated, in a supercell of 60 atoms whose images lie 9.5 Å apart. There, at one mean-value k-point, away from Γ, VASP relaxed 18 defect structures with PBEsol, and then, with r²SCAN+rVV10, the best at each charge that the defect held. A relaxation stops, often at its first step in the second functional, once it is predicted to gain under 4 meV more in the first or 8 meV in the second, and that gain is counted. One that runs out of steps may have up to 50 meV left. The size correction (after Kumagai and Oba) uses a static permittivity of 23 to 24 by axis. Of three sites it is on the one that is lowest at a charge of 0, by 1.17 and 2.19 eV in PBEsol. Its other charges were started only there, and on another site its levels may differ.", "The remaining notes are on the crystal's structure and ground state.", "Without spin–orbit coupling, the gap in r²SCAN+rVV10 of a compound of Pb, Bi or Po can be far wider than the real one, as it is in PbTe and Bi₂Te₃.", "With spin–orbit coupling a gap in r²SCAN+rVV10 is usually too narrow, so it needn't be nearer the real one than the gap without."], "caution": "Some of these results are doubtful; see the notes after them.", "structure": {"cell": {"a": 4.756, "c": 15.643}, "sites": [["Ba", "1a", 0, 0, 0], ["Mg", "1b", 0, 0, 0.5], ["Mg", "2d", "1/3", "2/3", 0.2048], ["Mg", "2d", "1/3", "2/3", 0.67], ["Bi", "2d", "1/3", "2/3", 0.3962], ["Bi", "2d", "1/3", "2/3", 0.8581]], "relaxed_in": "r²SCAN+rVV10", "starting_structure": "a calculated one, made by putting other elements into a structure from the Materials Project or the Crystallography Open Database and relaxing it with the learned potential PET-OMat"}, "values": {"host_band_gap_eV": 0.59, "stable_charges": [0], "transition_levels": [], "formation_energy_with_fermi_level_at_valence_band_top_eV": {"0": 0.81, "-1": 1.95}, "formation_energy_with_fermi_level_in_mid_gap_eV": 0.81, "growth_for_these_energies": {"favours_the_defect": "most", "chemical_potentials_from_elements_at_0_K_eV": {"Ba": -2.41, "Mg": 0.0}, "in_equilibrium_with": ["the phases into which the crystal would decompose, in its place", "solid Mg₃Bi₂ from the Materials Project", "solid BaMg₂Bi₂ from the Materials Project"]}}, "ground_state": {"method": "r²SCAN+rVV10", "program": "our DFT code", "energy_above_hull_meV_per_atom": 7, "magnetic_order": "none"}, "notes_on_the_results": {"notes": ["Aligned by the mean electrostatic potential, HSE06's valence-band top lies 0.15 eV below r²SCAN+rVV10's, and its conduction-band bottom 0.02 eV below r²SCAN+rVV10's, whose gap is 0.46 eV with the supercell's settings. Spin–orbit coupling is left out, and may narrow that gap by up to about 1 eV. Unless it is said below, a deep level stays put while those edges move, so its depth changes by that edge's shift.", "The defect is neutral at every Fermi level, with no level in the gap.", "At a charge of 0, it has 6 Bi at 3.41 Å and 6 Mg at 3.82 to 3.85 Å, where Mg had 6 Bi at 3.19 Å and 6 Mg at 3.82 Å.", "These energies put the crystal 7 meV per atom above its competing phases of other formulas, which is within the functional's error, so it is taken as level with them, which narrows the chemical potentials' range or fixes them.", "At a charge of −1, where it isn't stable, the last carriers may be the band's own, which only so small a cell holds near the defect. An electron that might trap itself beside it wasn't sought. Only the nearest neighbours are listed, so longer bonds may be left out."], "on_the_method": {"known_error": "This sort of defect wasn't checked systematically, but donors' levels deeper than 0.1 eV were 0.4 eV from measured ones on average, and anion vacancies' 0.6 eV; formation energies were 0.5 eV off for Schottky and Frenkel pairs, nearly all in halides, and a like calculation of neutral oxygen vacancies was 0.8 eV off."}}, "run_times": {"this_property": ["Our DFT code, r²SCAN single point, 2 runs (10 atoms): 6 s (36 k-points) and 8 s (144 k-points) on 4 vCPUs (AMD EPYC).", "Our DFT code, r²SCAN single point with band energies (10 atoms, 98 k-points, bands at 76 k-points): 11 s on 16 vCPUs (AMD EPYC).", "Our DFT code, r²SCAN single point with band energies, 3 runs (10 atoms, 98 k-points): from 8 s (bands at 5 k-points) to 12 s (bands at 26 k-points) on 4 vCPUs (AMD EPYC), summing to 31 s.", "Our DFT code, HSE06 single point with band energies (10 atoms, 72 k-points, bands at 1 k-point): 69 s on 16 vCPUs (AMD EPYC).", "Our DFT code, r²SCAN single point with band energies (10 atoms, 72 k-points, bands at 4 k-points): 5 s on 4 vCPUs (AMD EPYC).", "Our DFT code, r²SCAN DFPT Γ-point phonons, permittivity and Born charges with their ground state (10 atoms, 144 k-points, 1,125-point k-mesh for the density and further k-points of its own for the field's response): 2.6 min on 16 vCPUs (AMD EPYC).", "pydefect, finite-size charge corrections, 15 runs: 2 s each on 4 vCPUs (Intel Xeon), summing to 30 s.", "Its runs, timed or not, include those on the perfect crystal, and any on an element, but not those behind its hull of competing phases."]}}